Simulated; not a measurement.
{"formula": "InMo3Se3", "space_group": "P6_3/m", "property": "orbital make-up of the electronic states", "method": {"name": "r²SCAN+rVV10, with Löwdin's projections of the states", "program": "our DFT code", "known_error": "In our tests on 61 crystals, our DFT code and VASP agreed within 0.05 eV on a centre and 1 point on a share nine times in ten, but another choice of orbitals often changes a share by 10 to 60% of itself, and typically moves a centre by 0.1 eV, or by 0.3 for an early metal's d and 0.7 for a metal's p."}, "notes": ["Our DFT code projects the states on free atoms' orbitals, made orthogonal by Löwdin's method, and our own script averages over energy, so counts and shares are approximate.", "A shell's centre is the mean energy of the middle 80% of its filled states, over all its element's atoms, and its marks are the means around their 10% and 90% points. Its count includes its share of the bonds, so a formally empty shell has one too.", "Energies are from the Fermi level, and states are counted down to −17 eV. A shell may have gaps between its marks, so its centre is a mean and needn't be a level. Weight in a distant band can pull a mark far out, and the centre too.", "Densities of states are of both spins, and are converged to about 5%, except beside narrow peaks and in dips. Those at the Fermi level are averaged over about 0.1 eV, so beside a steep edge they take in its tail.", "The rest of the states lies in shells that aren't named, such as most elements' outer s, or in no orbital, as between the atoms. Most metals' empty p shells aren't projected on, so their neighbours' counts and shares take in part of that weight.", "These states are calculated without spin–orbit coupling, which would split In 5p and Se 4p."], "caution": "The crystal's structure or ground state is in some doubt; see the notes after the results.", "structure": {"cell": {"a": 8.889, "c": 4.487}, "sites": [["In", "2c", "1/3", "2/3", 0.25], ["Mo", "6h", 0.1516, -0.0339, 0.25], ["Se", "6h", -0.0701, 0.6292, 0.25]], "relaxed_in": "r²SCAN+rVV10", "starting_structure": "a calculated one from the Materials Project"}, "values": {"filled_shells": {"In 5s": {"electrons_per_atom": 1.9, "centre_eV": -4.08, "lower_mark_eV": -6.8, "upper_mark_eV": -1.4}, "In 5p": {"electrons_per_atom": 1.0, "centre_eV": null, "lower_mark_eV": null, "upper_mark_eV": -2.0}, "Mo 4d": {"electrons_per_atom": 5.2, "centre_eV": -3.18, "lower_mark_eV": -6.1, "upper_mark_eV": -1.4}, "Se 4p": {"electrons_per_atom": 4.4, "centre_eV": -4.1, "lower_mark_eV": -6.2, "upper_mark_eV": -1.7}}, "states_at_the_fermi_level_per_eV_per_atom": 0.015, "mean_states_per_eV_per_atom_in_ranges_from_the_fermi_level": {"−1.5 to 0 eV": 0.31, "−0.3 to 0 eV": 0.042, "0 to 0.3 eV": 0.023, "0 to 1.5 eV": 0.65}, "shares_at_the_fermi_level_percent": {"Mo 4d": 81, "Se 4p": 11, "In 5p": 5, "the rest": 2}, "states_at_the_fermi_level_per_eV_per_atom_of_its_element": {"In 5s": 0.0, "In 5p": 0.005, "Mo 4d": 0.029, "Se 4p": 0.004}}, "ground_state": {"method": "r²SCAN+rVV10", "program": "our DFT code", "energy_above_hull_meV_per_atom": 6, "magnetic_order": "none"}, "notes_on_the_results": {"notes": ["Part of In 5p lies far down, among the s bands, which pull its lower mark down to −14.3 eV, and can pull its centre too, which comes out at −5.75 eV, so neither is given as a value.", "Within 1.5 eV of the Fermi level the density of states, per eV and atom and averaged over about 0.1 eV, is highest (1.18) at +1.30 eV. Unaveraged, it is under 0.002, as in a gap or a very light band, from about −0.17 to +0.17 eV.", "The remaining notes are on the crystal's structure and ground state.", "The crystal's relaxation moved far from the starting structure.", "The ground state's bands, in r²SCAN+rVV10, touch or overlap only slightly, and that functional can close a real gap."]}, "run_times": {"this_property": ["Our DFT code, r²SCAN+rVV10 single point with density of states (14 atoms, 112 k-points, 1,215-point k-mesh for the density of states): 28 s on 16 vCPUs (AMD EPYC)."]}}